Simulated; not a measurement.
{"formula": "CaLa3", "space_group": "P4/mmm", "property": "altermagnetism and spin splitting", "method": {"name": "r²SCAN", "program": "our DFT code", "known_error": "Its classing of a given order agreed with a second analysis for all 137 antiferromagnets in our tests, so it is as sure as the calculated order and structure."}, "caution": "The crystal's structure or ground state is in some doubt; see the notes after the results.", "values": {"is_altermagnet": false, "largest_spin_moment_within_a_sphere_μB": 0.1}, "structure": {"cell": {"a": 3.774, "c": 11.063}, "sites": [["Ca", "1a", 0, 0, 0], ["La", "1b", 0, 0, 0.5], ["La", "2h", 0.5, 0.5, 0.2661]], "relaxed_in": "r²SCAN", "starting_structure": "a calculated one from the Alexandria database"}, "ground_state": {"method": "r²SCAN", "program": "our DFT code", "energy_above_hull_meV_per_atom": 21, "magnetic_order": "antiferromagnetic"}, "repeats": [{"of": "an analysis of altermagnetism", "report": ["VASP calculated it again in r²SCAN, from its magnetic order and with no atom moved. The largest moment in an atom's sphere is 0.09 μB, where it was 0.10.", "Spin symmetry: it isn't an altermagnet, since a translation takes one spin's atoms to the other's, which makes the two spins' bands the same at every k-point. None of the orders that the ground state searched is one.", "VASP made no search of its own for magnetic orders."], "run_times": {"this_calculation": ["VASP, r²SCAN single point (8 atoms, 16 k-points, spin-polarised, light settings): 58 min on 4 vCPUs (AMD EPYC).", "VASP, r²SCAN single point (8 atoms, 162 k-points, spin-polarised): 64 min on 16 vCPUs (AMD EPYC).", "Together these used 21 vCPU-hours."]}}], "notes_on_the_results": {"notes": ["In the calculated order, spins are opposed in half of the La2–La2 pairs at 3.77 Å and in none at 5.17 Å. An element's sites are numbered as they come in the structure. The real crystal's pattern can be another.", "It isn't an altermagnet, since a translation takes one spin's atoms to the other's, which makes the two spins' bands the same at every k-point. None of the orders that were searched is one.", "The remaining notes are on the crystal's structure and ground state.", "Only some starts reach its moments, and DFT often gives such a metal moments that the real one lacks, so this one's may not be real."]}}